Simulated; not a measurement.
{"material": "amorphous Zr₅₀Ti₄₀Ba₁₀ oxide", "nominal_atomic_percent": {"Ba": 3.45, "O": 65.52, "Ti": 13.79, "Zr": 17.24}, "how_its_cells_were_made": "The learned potential PET-MAD-S 1.6 cooled 6 melts of about 100 atoms (starting temperature 3700 to 4200 K) at 81 to 92 K/ps, with its pressure corrected to DFT's, to 45% of their starting temperature, and then to 300 K in a few ps. VASP, in r²SCAN+rVV10 without spin, then relaxed each glass's atoms and volume at 0 K. Springs kept the hot anions from pairing. So fast a quench leaves more disorder than a real glass has, and the composition may really crystallise or unmix.", "cells": 6, "density": {"method": "The volume that VASP's r²SCAN+rVV10 gave after the learned potential's quench.", "known_error": "It was 4% from the measured density (root mean square) in 45 oxide glasses and dense films.", "g_per_cm3": 4.85}, "thermal_conductivity": {"method": "Calculated by the harmonic theory of Allen and Feldman, in r²SCAN+rVV10 without spin, by our plane-wave PAW DFT code. That relaxed each cell's atoms again at its volume, to 0.003 eV/Å, and found its force constants by perturbation theory, at 500 eV and Γ. They were interpolated to 4×4×4 wavevectors, with the long-ranged forces of the Born charges. A mode's diffusivity sums its couplings to the others by the heat flux, and we gave that sum's delta function a Gaussian's standard deviation of 1.1 to 1.2 meV, which is four spacings of the lower half of the modes. The modes have Bose–Einstein statistics, and the structure is frozen at every temperature. Anharmonicity, the long free paths of sound waves, any electrons' heat and a film's interfaces are left out.", "known_error": "It usually reads low, and it failed its check on films. For about 55 bulk oxide glasses at room temperature, it gave a median 0.8 of the measured value, and 0.65 to 1.1 for eight in ten. About a quarter of those were measured as diffusivities, which we multiplied by our own heat capacities. For 19 oxide and nitride films the median was 0.8 too, but that range was 0.5 to 1.6, and it predicted the changes between one laboratory's films no better than assuming none. In–Zn and In–Ga–Zn oxides read 0.45 to 0.75, and no oxide of Hf or Zr could be checked. Other temperatures are nearly unchecked, and the cold values can be much lower still, as Si₃N₄'s was at 100 K.", "numerical_tests": "In tests on three to fourteen oxide cells each, other k-points, a higher cutoff or HSE06 moved the value at 300 K by under 2%. Twice the atoms moved Al₂O₃'s by 2%, and SiO₂'s by −1 ± 8%. VASP's force constants, with our own sum, agreed within 3% in two cells.", "cautions": ["Some of these results are doubtful; see the notes after them."], "at_300_k_w_per_m_k": 0.936, "its_standard_error_over_the_cells": 0.004, "by_cell_at_300_k_w_per_m_k": {"1": 0.945, "2": 0.92, "3": 0.943, "4": 0.94, "5": 0.927, "6": 0.942}, "thermal_diffusivity_at_300_k_mm2_per_s": 0.387, "by_temperature_w_per_m_k": {"100 K": 0.447, "150 K": 0.634, "200 K": 0.77, "250 K": 0.867, "300 K": 0.936, "400 K": 1.02, "500 K": 1.07, "600 K": 1.1}, "notes_on_the_results": {"cautions": ["In cells 2, 4 and 5, some interpolated modes away from Γ are imaginary, and are left out."]}}, "minimum_thermal_conductivity": {"method": "Cahill and Pohl's formula, for comparison, with the speeds of sound from Voigt's averages of VASP's r²SCAN+rVV10 elastic constants. For those a learned potential proposed how the ions follow a strain.", "known_error": "For about 75 oxides and nitrides, the value at 300 K was a median 1.0 times the measured one, and 0.7 to 1.6 for eight in ten. Such cells' Young's moduli average about a fifth under the measured ones, so the speeds are probably a tenth low.", "longitudinal_and_transverse_speeds_km_per_s": [5.52, 2.95], "at_300_k_w_per_m_k": 1.0, "at_high_temperature_w_per_m_k": 1.2}, "thermodynamics": {"method": "Our harmonic sums over the same r²SCAN+rVV10 modes of our DFT code, at constant volume.", "known_error": "They weren't checked against measurements. They leave out anharmonicity, expansion, the glass transition and the configurational entropy.", "heat_capacity_j_per_g_k": {"100 K": 0.195, "150 K": 0.304, "200 K": 0.389, "250 K": 0.453, "300 K": 0.499, "400 K": 0.558, "500 K": 0.591, "600 K": 0.611}, "vibrational_entropy_at_300_k_j_per_k_and_mole_of_atoms": 19.1, "zero_point_energy_mev_per_atom": 69.2}, "vibrations": {"method": "Our sums over the same harmonic r²SCAN+rVV10 modes and Allen–Feldman diffusivities of our DFT code, with the cells pooled. A participation ratio is 1 where all atoms share a mode's energy equally.", "known_error": "They weren't checked against measurements. In four cells of various glasses, VASP's wavenumbers agreed within about 5 cm⁻¹ (root mean square). So small a cell describes the lowest band poorly, and overstates a localised mode's participation ratio.", "columns": ["per cent of the modes", "their mean diffusivity in mm²/s", "per cent of the conductivity at 300 K", "their mean participation ratio at Γ", "per cent of the infrared intensity at Γ, by the Born charges of every cell"], "by_wavenumber_per_cm": {"0 to 50": [1.8, 0.918, 5.6, 0.08, 0.2], "50 to 100": [6.2, 0.569, 11.9, 0.19, 0.9], "100 to 150": [8.0, 0.493, 13.1, 0.33, 1.9], "150 to 200": [8.8, 0.425, 12.1, 0.39, 3.3], "200 to 250": [8.9, 0.39, 10.9, 0.44, 6.3], "250 to 300": [8.8, 0.364, 9.5, 0.45, 8.6], "300 to 350": [7.8, 0.329, 7.3, 0.44, 10.4], "350 to 400": [7.6, 0.315, 6.3, 0.42, 12.8], "400 to 450": [7.5, 0.317, 5.8, 0.4, 12.6], "450 to 500": [7.1, 0.295, 4.8, 0.37, 10.7], "500 to 550": [6.6, 0.276, 3.8, 0.33, 9.3], "550 to 600": [5.5, 0.278, 2.9, 0.31, 7.7], "600 to 650": [3.8, 0.267, 1.8, 0.3, 5.6], "650 to 700": [2.7, 0.299, 1.2, 0.3, 2.9], "700 to 750": [2.9, 0.316, 1.3, 0.28, 2.4], "750 to 800": [2.9, 0.277, 1.0, 0.22, 1.9], "800 to 850": [2.2, 0.24, 0.6, 0.14, 1.5], "850 to 900": [0.7, 0.148, 0.1, 0.07, 0.7], "900 to 950": [0.1, 0.057, 0.0, 0.03, 0.2]}}, "dielectric_response": {"method": "Perturbation theory in r²SCAN+rVV10 by our DFT code, on a shifted 2×2×2 mesh, with the ions' part from the harmonic modes at Γ. One soft mode can dominate that part in a cell, so these are medians over every cell.", "known_error": "These weren't themselves checked against measurements. In 356 oxide cells both constants were a median 2% above those of a method in VASP, whose static constant erred by about 25% against measured oxides. That one was 1.6 to 1.8 times too high for five of nine films with much La or Zr, and only 0.4 to 0.6 of the four highest measured constants, those of Nb₂O₅, SrTa₂O₆, LaLuO₃ and a bismuth borate.", "electronic_dielectric_constant": 4.69, "static_dielectric_constant": 24.6, "mean_born_charges_e": {"Ba": 2.93, "O": -2.54, "Ti": 4.82, "Zr": 5.22}}, "run_times": ["r²SCAN+rVV10 relaxation, perturbation theory with a field and Allen–Feldman sums in our DFT code, 6 runs (98 to 102 atoms): 517 to 650 s each on 16 vCPUs (AMD EPYC)."]}